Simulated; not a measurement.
{"formula": "Ti4NbCo5", "space_group": "P4/mmm", "property": "relaxed structure and formation energy", "method": {"name": "r²SCAN", "program": "dft", "known_error": "On magnetic metals in our tests, it missed measured formation enthalpies by 0.08 eV per atom and volumes by 2% on average. Its competing phases and elements may have used any of our builds. Put on one zero, their energies agreed within 0.13 meV per atom in nine of ten, but about one magnetic run in fifty ended in another state."}, "notes": ["A learned potential took the relaxation's first steps, and DFT finished it. No distortion of lower symmetry was looked for, except any that an order of spins or orbitals brings, so the crystal may be unstable against one.", "The hull is built from a list of measured and predicted phases of these elements, in the same method. Most of those were relaxed by a learned potential and then loosely by DFT, which in a few left the potential's cell as it was.", "In our tests the cohesive energies of 22 transition metals missed by 0.4 eV per atom on average, and a compound carries its elements' errors in proportion.", "The states at the Fermi level are averaged over about 0.1 eV.", "A label such as Ti1 counts that element's sites, in the structure's order.", "The formation energy is relative to ω-Ti (lower in r²SCAN than its usual form), bcc Nb and ferromagnetic fcc Co (lower in r²SCAN than its usual form).", "Our list of phases has no other structure of this formula, so none was compared.", "r²SCAN puts the magnetic metals Cr, Fe and Co too low in energy beside many of their compounds, so one that has been made can seem unstable, most of all where that element is among its competing phases. In our tests, the formation energies of CoSb, Co₂P, Zr₂Co, HfCo₂, FeGe, FeSi and Cr₃Si lay about 0.1 to 0.2 eV per atom above measured ones, but those of Pt's alloys with Cr or Fe (CrPt₃, FePt, FePt₃ and Fe₃Pt) lay about as far below.", "r²SCAN can give a metal moments that are too large, or that the real one lacks, and can choose the wrong order."], "structure": {"cell": {"a": 3.005, "c": 15.066}, "sites": [["Ti", "2g", 0, 0, 0.203], ["Ti", "2g", 0, 0, 0.401], ["Nb", "1a", 0, 0, 0], ["Co", "1d", 0.5, 0.5, 0.5], ["Co", "2h", 0.5, 0.5, 0.1074], ["Co", "2h", 0.5, 0.5, 0.3026]], "relaxed_in": "r²SCAN", "before_relaxation": {"source": "a calculated one from the Alexandria database", "space_group": "P4/mmm", "cell": {"a": 2.926, "c": 15.586}, "sites": [["Ti", "2g", 0, 0, 0.2055], ["Ti", "2g", 0, 0, 0.4022], ["Nb", "1a", 0, 0, 0], ["Co", "1d", 0.5, 0.5, 0.5], ["Co", "2h", 0.5, 0.5, 0.1194], ["Co", "2h", 0.5, 0.5, 0.3047]]}}, "values": {"formation_energy_eV_per_atom": -0.349, "energy_above_hull_meV_per_atom": 3, "cohesive_energy_eV_per_atom": 5.23, "band_gap_eV": 0.0, "states_at_fermi_level_per_eV_per_atom": 0.6, "unenhanced_sommerfeld_coefficient_mJ_per_K2_per_mol_of_atoms": 1.41, "density_g_per_cm3": 7.07, "volume_Å3_per_atom": 13.61, "magnetic_order": "ferromagnetic", "kind_of_order_is_decided_in_this_method": true, "net_moment_μB_per_formula_unit": 5.53, "dimensions_of_bonding": 3, "is_polar": false, "nearest_neighbours_Å": {"Ti–Co": 2.57, "Nb–Co": 2.67}, "neighbours": {"Ti1": "8 Co (4 at 2.57 and 4 at 2.60 Å), 5 Ti (1 at 2.98 and 4 at 3.01 Å) and 1 Nb at 3.06 Å", "Ti2": "8 Co (4 at 2.59 and 4 at 2.60 Å) and 6 Ti (2 at 2.98 and 4 at 3.01 Å)", "Nb": "8 Co at 2.67 Å, 4 Nb at 3.01 Å and 2 Ti at 3.06 Å", "Co1": "8 Ti at 2.60 Å and 6 Co (2 at 2.97 and 4 at 3.01 Å)", "Co2": "4 Ti at 2.57 Å, 4 Nb at 2.67 Å and 5 Co (1 at 2.94 and 4 at 3.01 Å)", "Co3": "8 Ti (4 at 2.59 and 4 at 2.60 Å) and 6 Co (1 at 2.94, 1 at 2.97 and 4 at 3.01 Å)"}, "lowest_mixture_of_other_formulas": [{"formula": "TiCo", "space_group": "Pm-3m", "share_of_atoms": 0.8, "formation_energy_eV_per_atom": -0.408, "structure_is_from": "the Materials Project"}, {"formula": "NbCo", "space_group": "Pm-3m", "share_of_atoms": 0.2, "formation_energy_eV_per_atom": -0.127, "structure_is_from": "the Materials Project"}], "energy_above_that_mixture_meV_per_atom": 3}, "notes_on_the_results": {"notes": ["The relaxed crystal is itself among the listed phases, one from Alexandria."]}, "run_times": {"relaxation_and_ground_state": ["The learned potential PET-OMat, first guess at the structure, which DFT may not use (10 atoms): 13 s on 4 vCPUs (AMD EPYC).", "r²SCAN single point, 10 runs (10 atoms): from 10 s (324 k-points, light settings) to 27 s (324 k-points, spin-polarised, light settings) on 4 vCPUs (AMD EPYC), summing to 3.1 min.", "r²SCAN single point, 25 runs (spin-polarised): from 11 s (20 atoms, 196 k-points, light settings) to 1.8 min (40 atoms, 192 k-points) on 16 vCPUs (AMD EPYC), summing to 9.6 min.", "r²SCAN relaxation, 6 runs (spin-polarised): from 17 s (10 atoms, 324 k-points, 7 steps) to 2.7 min (40 atoms, 192 k-points, 3 steps) on 16 vCPUs (AMD EPYC), summing to 5.7 min.", "r²SCAN single point (10 atoms, 324 k-points, spin-polarised, light settings): 49 s on 4 vCPUs (AMD EPYC).", "r²SCAN single point with band energies (10 atoms, 768 k-points, bands at 169 k-points, spin-polarised): 21 s on 16 vCPUs (AMD EPYC).", "Together these used 4.5 vCPU-hours."]}}